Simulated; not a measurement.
{"formula": "La5RhIr2", "space_group": "Cmcm", "property": "Mössbauer parameters", "of": {"nucleus": "193Ir"}, "method": {"name": "r²SCAN", "program": "dft", "known_error": "These runs use's own PAW data, which differ from the ground state's."}, "notes": ["Spin–orbit coupling is left out, which can move the gradients at and beside Ir. In our tests it moved some heavy elements' by next to nothing, and Bi's in Bi₂Se₃ by over half."], "structure": {"cell": {"a": 5.707, "b": 13.395, "c": 14.083}, "sites": [["La", "4c", 0, 0.2475, 0.25], ["La", "8f", 0, 0.1726, 0.5669], ["La", "8f", 0, 0.4496, 0.6184], ["Rh", "4c", 0, 0.7046, 0.25], ["Ir", "8f", 0, 0.3523, 0.061]], "relaxed_in": "r²SCAN", "starting_structure": "a calculated one from the Alexandria database"}, "values": {"sites": {"Ir": {"isomer_shift_mm_per_s": 3.68, "quadrupole_splitting_mm_per_s": -1.25, "Vzz_1e21_V_per_m2": -8.1, "asymmetry": 0.14, "Vzz_axis": "at 62° to its shortest bond (to La)"}}}, "ground_state": {"method": "r²SCAN", "program": "dft", "energy_above_hull_meV_per_atom": 69, "magnetic_order": "none"}, "notes_on_the_results": {"notes": ["The parameters are for atoms at rest. Velocities are for the γ ray of 73 keV. The splitting has the sign of eQVzz, for the ground level's tabulated quadrupole moment Q of +751 mb (Stone, IAEA, INDC(NDS)-0833, 2021).", "By Löwdin's projections in the DFT code, Ir's d orbitals hold 8.13 electrons, and dxy + dx²−y² − (dxz + dyz)/2 − dz² is −0.03, with z along the axis of Vzz. These counts move charge from anions to cations, so they compare only between sites with like neighbours, and to about 0.03 electron. A positive imbalance makes Vzz more positive, but uneven p orbitals, which aren't counted, often outweigh it.", "The isomer shift is against Ir metal, from the density at the nucleus by a straight line that is fitted to the measured shifts of 7 sites. So few sites make the known error itself unsure, and five of them are complex ions, which we calculated in salts of our own choice."]}, "run_times": {"this_property": ["r²SCAN single point with electric field gradients (16 atoms, 384 k-points): 5.7 min on 4 vCPUs (Intel Xeon).", "r²SCAN single point with electric field gradients on a coarser k-mesh as a check (16 atoms, 180 k-points): 5.1 min on 4 vCPUs (Intel Xeon).", "r²SCAN single point (16 atoms, 180 k-points): 54 s on 16 vCPUs (Intel Xeon).", "Together these used 58 vCPU-minutes."]}}